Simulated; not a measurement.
{"formula": "Sr3Ag8Zn3", "space_group": "C2/m", "property": "relaxed structure and formation energy", "method": {"name": "r²SCAN", "program": "dft", "known_error": "On alloys and other crystals with few anions or none in our tests, it missed measured formation enthalpies by 0.05 eV per atom and volumes by 1.5% on average. Its competing phases and elements may have used any of our builds. Put on one zero, their energies agreed within 0.13 meV per atom in nine of ten, but about one magnetic run in fifty ended in another state."}, "notes": ["A learned potential took the relaxation's first steps, and DFT finished it. No distortion of lower symmetry was looked for, except any that an order of spins or orbitals brings, so the crystal may be unstable against one.", "The hull is built from a list of measured and predicted phases of these elements, in the same method. Most of those were relaxed by a learned potential and then loosely by DFT, which in a few left the potential's cell as it was.", "In our tests the cohesive energies of 22 transition metals missed by 0.4 eV per atom on average, and a compound carries its elements' errors in proportion.", "The states at the Fermi level are averaged over about 0.1 eV.", "A label such as Sr1 counts that element's sites, in the structure's order.", "The formation energy is relative to fcc Sr (ferromagnetic in r²SCAN, unlike the real metal; the moments lower that metal by about 8 meV per Sr atom), fcc Ag and hcp Zn.", "Our list of phases has no other structure of this formula, so none was compared."], "values": {"formation_energy_eV_per_atom": -0.206, "energy_above_hull_meV_per_atom": 34, "cohesive_energy_eV_per_atom": 2.55, "band_gap_eV": 0.0, "states_at_fermi_level_per_eV_per_atom": 0.38, "unenhanced_sommerfeld_coefficient_mJ_per_K2_per_mol_of_atoms": 0.9, "density_g_per_cm3": 7.2, "volume_Å3_per_atom": 21.77, "magnetic_order": "none", "dimensions_of_bonding": 3, "is_polar": false, "nearest_neighbours_Å": {"Ag–Zn": 2.64, "Sr–Ag": 3.21}, "neighbours": {"Sr1": "12 Ag at 3.21 to 3.77 Å and 4 Zn at 3.61 Å", "Sr2": "11 Ag at 3.21 to 3.60 Å and 5 Zn (2 at 3.29, 1 at 3.36 and 2 at 3.64 Å)", "Ag1": "1 Zn at 2.64 Å, 5 Ag (2 at 2.82, 2 at 2.93 and 1 at 3.01 Å) and 4 Sr (1 at 3.21, 2 at 3.24 and 1 at 3.60 Å) [1 more Ag at 3.50 Å]", "Ag2": "4 Zn (2 at 2.70, 1 at 2.71 and 1 at 2.82 Å), 2 Ag at 2.93 Å and 4 Sr (1 at 3.25, 2 at 3.28 and 1 at 3.57 Å) [1 more Ag at 3.50 Å]", "Ag3": "1 Zn at 2.70 Å, 4 Ag (2 at 2.82, 1 at 2.87 and 1 at 3.01 Å) and 5 Sr (2 at 3.21, 2 at 3.48 and 1 at 3.49 Å)", "Ag4": "3 Zn (1 at 2.72 and 2 at 2.94 Å), 5 Ag (1 at 2.87 and 4 at 2.93 Å) and 4 Sr (1 at 3.30, 1 at 3.32 and 2 at 3.77 Å) [1 more Ag at 3.57 Å]", "Zn1": "8 Ag (2 at 2.64, 2 at 2.71 and 4 at 2.94 Å) and 4 Sr at 3.64 Å", "Zn2": "5 Ag (3 at 2.70, 1 at 2.72 and 1 at 2.82 Å) and 5 Sr (2 at 3.29, 1 at 3.36 and 2 at 3.61 Å)"}, "shortest_distances_of_other_pairs_Å": {"Zn–Zn": 3.72}, "lowest_mixture_of_other_formulas": [{"formula": "Sr2Ag6Zn3", "space_group": "R-3c", "share_of_atoms": 0.786, "formation_energy_eV_per_atom": -0.226, "structure_is_by_analogy": true}, {"formula": "SrAg2", "space_group": "Imma", "share_of_atoms": 0.214, "formation_energy_eV_per_atom": -0.287, "structure_is_from": "the Materials Project"}], "energy_above_that_mixture_meV_per_atom": 34}, "structure": {"cell": {"a": 16.673, "b": 4.678, "c": 9.471, "beta": 124.38}, "sites": [["Sr", "2a", 0, 0, 0], ["Sr", "4i", 0.2976, 0, 0.2933], ["Ag", "4i", 0.124, 0, 0.8363], ["Ag", "4i", 0.1307, 0, 0.4157], ["Ag", "4i", 0.3362, 0, 0.9677], ["Ag", "4i", 0.4966, 0, 0.6851], ["Zn", "2c", 0, 0, 0.5], ["Zn", "4i", 0.3309, 0, 0.678]], "relaxed_in": "r²SCAN", "before_relaxation": {"source": "a calculated one from the Alexandria database", "space_group": "C2/m", "cell": {"a": 16.855, "b": 4.718, "c": 9.565, "beta": 124.1}, "sites": [["Sr", "2a", 0, 0, 0], ["Sr", "4i", 0.298, 0, 0.2946], ["Ag", "4i", 0.1254, 0, 0.8369], ["Ag", "4i", 0.1319, 0, 0.4158], ["Ag", "4i", 0.3359, 0, 0.9673], ["Ag", "4i", 0.4971, 0, 0.6863], ["Zn", "2c", 0, 0, 0.5], ["Zn", "4i", 0.3325, 0, 0.6823]]}}, "notes_on_the_results": {"notes": ["No lower state came from starting with parallel spins."]}, "run_times": {"relaxation_and_ground_state": ["The learned potential PET-MAD, first guess at the structure, which DFT may not use (14 atoms): 12 s on 4 vCPUs (AMD EPYC).", "r²SCAN single point (14 atoms, 40 k-points, spin-polarised): 26 s on 4 vCPUs (Intel Xeon).", "r²SCAN single point, 4 runs (14 atoms): from 8 s (135 k-points, light settings) to 16 s (135 k-points, spin-polarised, light settings) on 16 vCPUs (AMD EPYC), summing to 50 s.", "r²SCAN relaxation, 2 runs (14 atoms, 5 steps): 18 s (135 k-points) and 35 s (288 k-points) on 16 vCPUs (AMD EPYC).", "r²SCAN single point with band energies (14 atoms, 144 k-points, bands at 218 k-points): 29 s on 16 vCPUs (AMD EPYC).", "Together these used 38 vCPU-minutes."]}}